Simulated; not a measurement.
{"formula": "GaSb", "space_group": "F-43m", "property": "a dopant's or impurity's charge states, levels and formation energy", "of": {"defect": "interstitial O"}, "series": ["Guests between the atoms in GaSb (F-43m)", "O between the atoms in different crystals"], "results": {"r²SCAN+rVV10": {"method": {"name": "r²SCAN+rVV10 supercell at one k-point, searched from several starting structures in PBEsol, corrected for its size, and set against HSE06's band edges, with the energies of the states that are stable or nearly so from a larger supercell of 128 atoms at four k-points", "program": "VASP 6.6.1 for the supercells and the alignment of the band edges, and our DFT code for the host's permittivities, gap in HSE06 and competing phases, with our own scripts for the search, the relaxations and the size correction", "known_error": "As it's run here, against 10 measured levels of interstitials (all in Si or Ge), this method was 0.08 eV off on average, or 7% of the gap (18% at worst), where guessing mid-gap is 27% off. Any that it didn't find in the gap (2) count as at its edge. That passed our mark. The tests of the method as it's run here weren't blind: the calculation, and our rules for which values count, were refined after results on those cases had been seen, though nothing was fitted to them. Formation energies were checked only for 8 interstitial 3d metals in Si, and were 0.43 eV (16%) from measured ones on average, and mostly too low.", "formation_energies": "They are VASP's, all raised by 0.09 eV, which is our DFT code's difference from it on single points at a charge of 0, each with its own elements. That is because VASP's PAW files here are lighter."}, "values": {"host_band_gap_in_HSE06_eV": 0.88, "stable_charges": [0], "further_charges_may_be_stable": true, "transition_levels": [], "formation_energy_with_fermi_level_at_valence_band_top_eV": {"0": 2.07, "-2": 4.21}, "formation_energy_with_fermi_level_in_mid_gap_eV": 2.07, "growth_for_these_energies": {"favours_the_defect": "most", "chemical_potentials_from_elements_at_0_K_eV": {"O": -3.3}, "in_equilibrium_with": ["elemental Sb", "solid Ga₂O₃ from the Materials Project"]}}, "bader_charges": {"method": "Bader's partition of r²SCAN+rVV10's density in our DFT code, on VASP's structures and spins, in units of e. They are usually much smaller than formal charges.", "by_the_cell's_charge": {"0": {"guest": -1.25, "nearest_neighbours": [{"element": "Ga", "count": 1, "mean_charge": 0.78, "in_the_perfect_crystal": 0.37}, {"element": "Sb", "count": 1, "mean_charge": 0.37, "in_the_perfect_crystal": -0.37}]}}}, "second_code": {"method": "Our DFT code repeated the stable states in r²SCAN+rVV10 as single points on VASP's structures and spins, with its own PAW files and its own energies of the elements. It then searched each for a lower electronic state, with the spin free and the atoms held. The structures, the band edges, any change in a larger supercell and any hydrogen-like estimate are taken from the first calculation, so those aren't checked.", "formation_energy_from_the_elements_in_mid_gap": {"VASP_eV": -1.33, "dft_eV": -1.24, "difference_as_percent": 6.8}, "search_by_charge": {"0": "It found no state more than 0.05 eV lower."}}}, "HSE06": {"method": {"name": "HSE06 supercell at one k-point, with the atoms relaxed from where r²SCAN+rVV10 left them after a search in PBEsol, and corrected for its size, with r²SCAN+rVV10's changes of energy in a larger supercell of 128 atoms at four k-points", "program": "Our DFT code, after the semilocal runs in VASP 6.6.1, with our own scripts for the search, the relaxations and the size correction", "known_error": "As it's run here, against 9 measured levels of interstitials (all in Si or Ge), this method was 0.13 eV off on average, or 12% of the gap (28% at worst), where guessing mid-gap is 26% off. Any that it didn't find in the gap (2) count as at its edge. That missed our pass mark, since it lacked over a fifth of the levels. It gave no value for 1 more. The tests of the method as it's run here weren't blind: the calculation, and our rules for which values count, were refined after results on those cases had been seen, though nothing was fitted to them."}, "values": {"host_band_gap_eV": 0.88, "stable_charges": [0], "further_charges_may_be_stable": true, "transition_levels": []}}, "DD-RSH-CAM": {"method": {"name": "DD-RSH-CAM supercell at one k-point, with the atoms relaxed from where r²SCAN+rVV10 left them after a search in PBEsol, and corrected for its size, with r²SCAN+rVV10's changes of energy in a larger supercell of 128 atoms at four k-points", "program": "Our DFT code, after the semilocal runs in VASP 6.6.1, with our own scripts for the search, the relaxations and the size correction", "known_error": "As it's run here, against 9 measured levels of interstitials (all in Si or Ge), this method was 0.23 eV off on average, or 20% of the gap (54% at worst), and mostly too high, where guessing mid-gap is 26% off. Any that it didn't find in the gap (2) count as at its edge. That missed our pass mark, since it lacked over a fifth of the levels. It gave no value for 1 more. The tests of the method as it's run here weren't blind: the calculation, and our rules for which values count, were refined after results on those cases had been seen, though nothing was fitted to them."}, "values": {"host_band_gap_eV": 1.01, "stable_charges": [0, -2], "further_charges_may_be_stable": true, "transition_levels": [{"charges": "0/-2", "above_valence_band_eV": 1.0, "below_conduction_band_eV": 0.01}]}}}, "agreement": "The functionals r²SCAN+rVV10, HSE06 and DD-RSH-CAM disagree on whether this defect can turn negative (an acceptor level): in r²SCAN+rVV10 and HSE06 it is stable at a charge of 0; in DD-RSH-CAM at 0 and −2. A level counts here however deep it is, and needn't dope the crystal. Further charges may be stable in each. No level has a value in two of them. These results aren't independent: the hybrids start from r²SCAN+rVV10's structures and spins, or from each other's, and try no other charge, and r²SCAN+rVV10 takes HSE06's band edges.", "formation_energy_from_the_elements_in_mid_gap": {"about": "The guest comes from its element at 0 K, and any atom that it replaces returns to its own, so no compound limits their chemical potentials. The Fermi level is in the middle of HSE06's gap, and each method has its own lowest charge there. The elements have r²SCAN's structures and magnetic orders in each method, but for weak moments and moves worth under 0.05 eV, and any change that r²SCAN found in a larger supercell is added in each. Unless it's noted otherwise, the r²SCAN and rev-vdW-DF2 values are VASP's, shifted by our DFT code's difference from it on single points in r²SCAN. The HSE06 value comes from the same code and supercells as its levels, with no dispersion forces. The rev-vdW-DF2 value comes from single points in VASP on r²SCAN's structures and spins, at each charge within 0.5 eV of the lowest in r²SCAN. HSE06's and rev-vdW-DF2's formation energies haven't been checked against measurements.", "r²SCAN+rVV10": {"program": "VASP, shifted towards our DFT code", "charge": 0, "energy_eV": -1.24}, "HSE06": {"program": "our DFT code", "charge": 0, "energy_eV": -0.88, "by_charge_with_fermi_level_at_valence_band_top_eV": {"0": -0.88}}, "rev-vdW-DF2": {"program": "VASP, shifted towards our DFT code", "charge": 0, "energy_eV": -1.23}, "agreement": {"on_the_sign": "they agree", "spread_eV": 0.36, "spread_as_percent_of_the_mean_size": 32}}, "explaining_quantities": {"about": "These are for the first supercell, and the charges that came out stable, except those whose energy is only an estimate. Each functional relaxes from the last one's structure, and stops once it's predicted to gain under 8 meV more (16 in r²SCAN, after its first step), so distances may be a few hundredths of an Å off its own minimum, or still the last one's. One k-point can split bonds that should be equal, by as much as 6% for a soft centre in a narrow gap, and so a splitting of that size doesn't show a real distortion. A guest's move off its site may be false too. Orbitals are Kohn–Sham ones at the supercell's one k-point, which misses the band edges, and count from that functional's own valence-band top with no correction for the cell's charge, so they aren't transition levels. The nearest atoms needn't all be bonded.", "host_band_edges_on_r²SCAN+rVV10's_structure_with_the_mean_potentials_aligned": {"r²SCAN+rVV10": {"valence_band_top_eV": 0.0, "conduction_band_bottom_eV": 0.5}, "HSE06": {"valence_band_top_eV": -0.2, "conduction_band_bottom_eV": 0.67}}, "host_static_permittivity_in_r²SCAN_principal_values": [16.3, 16.3, 16.3], "r²SCAN+rVV10": {"moments_and_shares": "within VASP's atomic spheres", "by_charge": {"0": {"no_atom_moved_in_this_functional": true, "nearest_atoms_Å": {"Ga": [1.85, 3.29], "Sb": [1.97, 2.93]}, "largest_move_of_a_host_atom_Å": 0.42, "the_cell's_moment_μB": 0, "highest_filled_orbital": {"eV": -0.24, "percent_on_the_guest": 1}, "lowest_empty_orbital": {"eV": 1.22, "percent_on_the_guest": 0}}}}, "HSE06": {"moments_and_shares": "Hirshfeld's and Voronoi's, in our DFT code", "by_charge": {"0": {"nearest_atoms_Å": {"Ga": [1.82, 3.28], "Sb": [1.94, 2.96]}, "largest_move_of_a_host_atom_Å": 0.42, "the_cell's_moment_μB": 0, "highest_filled_orbital": {"eV": -0.3, "percent_on_the_guest": 1}, "lowest_empty_orbital": {"eV": 1.63, "percent_on_the_guest": 0}}}}, "DD-RSH-CAM": {"moments_and_shares": "Hirshfeld's and Voronoi's, in our DFT code", "by_charge": {"0": {"nearest_atoms_Å": {"Ga": [1.8, 3.28], "Sb": [1.91, 2.98]}, "largest_move_of_a_host_atom_Å": 0.4, "the_cell's_moment_μB": 0, "highest_filled_orbital": {"eV": -0.28, "percent_on_the_guest": 1}, "lowest_empty_orbital": {"eV": 1.63, "percent_on_the_guest": 0}}, "-2": {"nearest_atoms_Å": {"Ga": [1.94, 1.94, 1.94, 3.05]}, "largest_move_of_a_host_atom_Å": 0.66, "the_cell's_moment_μB": 0, "highest_filled_orbital": {"eV": -0.08, "percent_on_the_guest": 1}, "lowest_empty_orbital": {"eV": 1.63, "percent_on_the_guest": 0}}}}}, "structure": {"host": {"relaxed_in": "r²SCAN+rVV10", "relaxed_by": "our DFT code", "cell": {"a": 6.105}, "sites": [["Ga", "4a", 0, 0, 0], ["Sb", "4c", 0.25, 0.25, 0.25]], "starting_structure": "a calculated one from the Materials Project"}, "defect_in_r²SCAN+rVV10": {"supercell_vectors_Å": [[9.157, 0.0, -9.157], [0.0, 9.157, -9.157], [9.157, 9.157, 0.0]], "the_16_nearest_atoms_from_the_guest_by_charge_Å": {"0": [["Ga", 0.61, 1.63, -0.63], ["Sb", -1.4, -0.3, 1.36], ["Sb", 2.06, 0.02, -2.08], ["Ga", 0.31, -1.66, 2.83], ["Ga", -2.85, -1.65, -0.36], ["Sb", 1.83, -3.0, 1.14], ["Ga", 3.38, -1.5, -0.39], ["Sb", -1.16, -3.01, -1.86], ["Ga", 0.37, -1.5, -3.41], ["Sb", 1.86, 3.03, 1.18], ["Sb", -1.21, 3.01, -1.89], ["Ga", -2.62, 1.67, 2.61], ["Ga", 3.4, 1.48, 2.67], ["Sb", 1.86, -0.04, 4.21], ["Ga", 0.34, -4.58, -0.37], ["Ga", -2.7, 1.48, -3.43]]}}}, "notes": {"on all the methods": ["Charges from 0 to −2 were calculated, in a supercell of 54 atoms whose images lie 12.9 Å apart. There, at one mean-value k-point, away from Γ, VASP relaxed 37 defect structures with PBEsol, and then, with r²SCAN+rVV10, the best at each charge that the defect held. A relaxation stops, often at its first step in the second functional, once it is predicted to gain under 4 meV more in the first or 8 meV in the second (16 after its first step), and that gain is counted. One that runs out of steps may have up to 50 meV left. The size correction (after Kumagai and Oba) uses a static permittivity of 16.3. Across a direct gap of only 0.53 eV that permittivity may be too large, and so the correction too small. Of the structures in PBEsol, 24 began from random places, at charges of 0 and −2, and four of these came to no usable end. Where PBEsol left other forms near the best there, the lowest few were relaxed in r²SCAN+rVV10 too. Last, two in PBEsol began from the best structure of a nearby charge. That stage found no clearly lower state that is counted. Since the first supercell's size can decide between close structures, three more of them, at a charge of 0, were relaxed in r²SCAN+rVV10 in a larger one too. No clearly lower state came of that.", "Only its likeliest places and some random ones were calculated, so a lower one may have been missed.", "A guest that takes a host atom's site, and leaves that atom between the others, can count as this defect too, but the search often misses such forms. The values aren't compared with those of the two as separate defects, which may cost less.", "Only the nearest neighbours are listed, so longer bonds may be left out.", "Every value leaves out spin–orbit coupling, which in r²SCAN+rVV10 narrows the host's gap by 0.22 eV (42%).", "The host was relaxed with its symmetry kept. On a coarser k-mesh that both codes took, VASP's gap with the supercell's PAW files differs from our DFT code's in HSE06 by +0.007 eV (+0.8%), and in DD-RSH-CAM by +0.060 eV (+5.9%). The conduction-band bottom is set by our DFT code's gap, so depths below it from VASP's cells would change by as much against VASP's own.", "DD-RSH-CAM's share of exact exchange comes from the electronic permittivity in r²SCAN, and wasn't made self-consistent. Fitted to the screening in the random-phase approximation on r²SCAN's bands, its inverse range is 1.16 Å⁻¹.", "The search can still miss a lower structure. In 91 settled defects of a random sample, twelve further random starting structures at each charge that they held lowered the least energy at some Fermi level by over 0.1 eV in 11, in r²SCAN's first supercell. The median of those falls was 0.4 eV (17% of the gap), and the largest 1.9 eV. Counting unstable charges too, 27 of 424 states fell by over 0.1 eV. This record's values include no such further random structures.", "To scale any error here, 0.1 eV is 11% of this crystal's gap in HSE06. The tests and other runs of ours that the methods' notes cite mostly used earlier builds of the programs."], "on r²SCAN+rVV10": ["Aligned by the mean electrostatic potential, HSE06's valence-band top lies 0.20 eV below r²SCAN+rVV10's, and its conduction-band bottom 0.18 eV above r²SCAN+rVV10's, whose gap is 0.50 eV with the supercell's settings. Unless it is said below, a deep level stays put while those edges move, so its depth changes by that edge's shift.", "With r²SCAN+rVV10, VASP also relaxed the states that are stable or nearly so in a larger supercell, of 128 atoms whose images lie 17.3 Å apart, and corrected them likewise. That changed their energies by +0.40 eV at 0. In that cell they and the perfect crystal were last relaxed with four k-points in place of one, which by itself changed their energies by up to 0.18 eV. The results include those changes, while the structures are the first cell's. Any other charge takes the change of the nearest one that was repeated. Counting from the valence-band top, the first cell alone gave no level in the gap. A still larger cell might move the formation energy by up to as much again, either way.", "The defect is neutral at every Fermi level, with no level in the gap. No negative state was found to be stable in the gap (though the crossing (0/−2) lies only 0.19 eV inside the conduction band).", "At a charge of 0, it has 1 Ga at 1.85 Å and 1 Sb at 1.97 Å.", "At a charge of −2 it or the atoms near it can rearrange, but the best such structure that was found misses being stable by 0.39 eV where it comes nearest: it has 3 Ga at 1.99 Å.", "From its element at 0 K, whatever else that would form, it costs 3.30 eV less.", "No run was made at a positive charge, since the search stops where PBEsol shows no level of the defect's own for more holes, so such a state isn't ruled out.", "O₂ is taken as no richer than at 1000 K and 1 bar, and all else is at 0 K.", "The chemical potentials rest on energies at 0 K in r²SCAN+rVV10, by our DFT code, of the elements, the host and any competing phases, each relaxed within its symmetry and searched for lower magnetic states in small cells. Those phases were picked from lists of known and predicted crystals by earlier calculations and learned potentials' estimates, so one may have been missed. Unmeasured cells that seem to be only the host with a little of the guest weren't counted."], "on HSE06": ["Our DFT code then relaxed the perfect cell and two of the defect's structures in HSE06, on the same lattice but without dispersion forces. The perfect cell's atoms hardly moved. The valence-band top is the perfect cell's highest level, moved by HSE06's step from its k-point to the true top, and the gap of 0.9 eV is HSE06's by our DFT code.", "At each structure's end our DFT code searched for a lower electronic state, with the net spin free. The atoms were held in that search, so it can miss a state that is lower only once they have moved. For the states that count it found none more than 0.03 eV lower.", "With r²SCAN+rVV10, VASP also relaxed the states that are stable or nearly so in a larger supercell, of 128 atoms whose images lie 17.3 Å apart, and corrected them likewise. That changed their energies by +0.40 eV at 0. In that cell they and the perfect crystal were last relaxed with four k-points in place of one, which by itself changed their energies by up to 0.18 eV. HSE06 wasn't run in that cell, and its energies at those charges are given the same changes. Any other charge takes the change of the nearest one that was repeated.", "The defect is neutral at every Fermi level, with no level found in the gap. No positive state was found to be stable in the gap. No negative state was found to be stable in the gap (though the crossing (0/−2) lies only 0.23 eV inside the conduction band).", "Counting from the valence-band top, the study from r²SCAN+rVV10's energies, in the same gap, has no level in the gap.", "At a charge of 0, it has 1 Ga at 1.82 Å and 1 Sb at 1.94 Å.", "At a charge of −2 it can rearrange, but the best such structure that was found misses being stable by 0.45 eV where it comes nearest: it has 3 Ga at 1.98 Å.", "The defect's own relaxation in HSE06 gained 0.04 eV at 0 and 0.01 eV at −2.", "No run was made at a positive charge, since the search stops where PBEsol shows no level of the defect's own for more holes, so such a state isn't ruled out."], "on DD-RSH-CAM": ["Our DFT code then relaxed the perfect cell and two of the defect's structures in DD-RSH-CAM, on the same lattice but without dispersion forces. The perfect cell's atoms hardly moved. The valence-band top is the perfect cell's highest level, moved by DD-RSH-CAM's step from its k-point to the true top, and the gap of 1.0 eV is DD-RSH-CAM's by our DFT code. DD-RSH-CAM's share of exact exchange falls from 100% at short range to 7% at long range, which is the inverse of the crystal's electronic permittivity, and is half way between at 0.4 Å.", "At each structure's end our DFT code searched for a lower electronic state, with the net spin free. The atoms were held in that search, so it can miss a state that is lower only once they have moved. For the states that count it found none more than 0.03 eV lower.", "With r²SCAN+rVV10, VASP also relaxed the states that are stable or nearly so in a larger supercell, of 128 atoms whose images lie 17.3 Å apart, and corrected them likewise. That changed their energies by +0.40 eV at 0. In that cell they and the perfect crystal were last relaxed with four k-points in place of one, which by itself changed their energies by up to 0.18 eV. DD-RSH-CAM wasn't run in that cell, and its energies at those charges are given the same changes. Any other charge takes the change of the nearest one that was repeated.", "As the Fermi level rises through the gap, the defect's charge goes from 0 to −2. (0/−2) lies 1.00 eV above the valence-band top and 0.01 eV below the conduction-band bottom. It takes more than one electron at once, and there the charge −1 lies at most 0.01 eV higher (which is what a free electron adds to the charge of 0), so the size of any negative U isn't known. No positive state was found to be stable in the gap.", "Counting from the valence-band top, the study from r²SCAN+rVV10's energies, in HSE06's gap of 0.9 eV, has no level in the gap.", "At a charge of −2, it has 3 Ga at 1.94 Å. At a charge of 0, it has 1 Ga at 1.80 Å and 1 Sb at 1.91 Å.", "The defect's own relaxation in DD-RSH-CAM gained 0.06 eV at 0 and 0.06 eV at −2.", "No run was made at a positive charge, since the search stops where PBEsol shows no level of the defect's own for more holes, so such a state isn't ruled out. That near the conduction-band bottom, and at so high a charge, (0/−2) may not lie in the gap at all, given the error of the correction for the cell's size."]}, "run_times": ["HSE06 single point, with a search for lower states, in our DFT code (54 atoms): 541 s on 8 vCPUs (AMD EPYC).", "HSE06 relaxation, with a search for lower states, in our DFT code, 3 runs (54 to 55 atoms): 600 to 1,237 s each on 8 vCPUs (AMD EPYC, Intel Xeon).", "HSE06 band edges of the host in our DFT code (2 atoms): 9 s on 16 vCPUs (Intel Xeon).", "DD-RSH-CAM single point, with a search for lower states, in our DFT code (54 atoms): 728 s on 8 vCPUs (AMD EPYC).", "DD-RSH-CAM relaxation, with a search for lower states, in our DFT code, 3 runs (54 to 55 atoms): 572 to 983 s each on 8 vCPUs (AMD EPYC, Intel Xeon).", "DD-RSH-CAM band edges of the host in our DFT code (2 atoms): 18 s on 16 vCPUs (Intel Xeon).", "HSE06 single point of a reference in our DFT code (2 atoms): 10 s on 8 vCPUs (AMD EPYC).", "r²SCAN+rVV10 single point, with a search for lower states, in our DFT code, 2 runs (54 to 55 atoms): 72 to 191 s each on 8 vCPUs (AMD EPYC, Intel Xeon).", "r²SCAN+rVV10 single point of a reference in our DFT code (2 atoms): 19 s on 8 vCPUs (AMD EPYC)."]}